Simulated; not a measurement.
{"formula": "AgHg2GaS4", "space_group": "I-42m", "property": "point defect", "of": {"defect": "S vacancy"}, "method": {"name": "r²SCAN supercell at one k-point, searched from several starting structures in PBEsol, corrected for its size, and set against HSE06's band edges", "program": "VASP 6.6.1, with our DFT code for the band edges and the permittivity, and pydefect 0.10.1 for the correction", "known_error": "Seven anion vacancies' levels were 0.6 eV from measured ones on average; formation energies were 0.5 eV off for Schottky and Frenkel pairs, nearly all in halides, and a like calculation of neutral oxygen vacancies was 0.8 eV off."}, "notes": ["The remaining notes are on the crystal's structure and ground state.", "r²SCAN puts Cu's and Ag's filled d levels too high, so such a compound's gap is typically 0.6 to 1.1 eV too narrow, and can close."], "caution": "Some of these results are doubtful; see the notes after them.", "values": {"host_band_gap_eV": 1.19, "stable_charges": [2, 0], "further_charges_may_be_stable": true, "transition_levels": [{"charges": "+2/0", "above_valence_band_eV": 0.69, "below_conduction_band_eV": 0.49}], "formation_energy_with_fermi_level_at_valence_band_top_eV": {"+2": -0.25, "0": 1.14}, "formation_energy_with_fermi_level_in_mid_gap_eV": 0.94, "growth_for_these_energies": {"favours_the_defect": "most", "chemical_potentials_from_elements_at_0_K_eV": {"S": -0.48}, "in_equilibrium_with": ["the phases into which the crystal would decompose, in its place", "elemental Hg", "solid HgS from the Materials Project"]}, "opposite_growth": {"chemical_potentials_from_elements_at_0_K_eV": {"S": 0.0}, "in_equilibrium_with": ["the phases into which the crystal would decompose, in its place", "elemental S"], "adds_to_formation_energy_eV": 0.48}}, "structure": {"cell": {"a": 5.841, "c": 11.124}, "sites": [["Ag", "2a", 0, 0, 0], ["Hg", "4d", 0, 0.5, 0.25], ["Ga", "2b", 0, 0, 0.5], ["S", "8i", 0.2304, 0.2304, 0.3856]], "relaxed_in": "r²SCAN", "starting_structure": "a calculated one, made by putting other elements into a structure from the Materials Project or the Crystallography Open Database and relaxing it with the learned potential PET-OMat"}, "ground_state": {"method": "r²SCAN", "program": "our DFT code", "energy_above_hull_meV_per_atom": 18, "magnetic_order": "none"}, "notes_on_the_results": {"notes": ["Charges from +2 to 0 were calculated, in a supercell of 48 atoms whose images lie 10.8 Å apart. There, at one mean-value k-point, away from Γ, VASP relaxed seven defect structures with PBEsol, and then, with r²SCAN, the best at each charge that the defect held. A relaxation stops, often at its first step in the second functional, once it is predicted to gain under 4 meV more in the first or 8 meV in the second, and that gain is counted. One that runs out of steps may have up to 50 meV left. The size correction (after Kumagai and Oba) uses a static permittivity of 13.5 to 19.1 by axis, from our DFT code's perturbation theory with r²SCAN. That functional gives this crystal a direct gap of only 0.53 eV, so the permittivity is a rough one, from a coarse k-mesh that avoids the points of high symmetry.", "Aligned by the mean electrostatic potential, HSE06's valence-band top lies 0.43 eV below r²SCAN's, and its conduction-band bottom 0.24 eV above r²SCAN's, whose gap is 0.52 eV with the supercell's settings. These values leave out spin–orbit coupling, which hardly changes the ground state's gap. Unless it is said below, a deep level stays put while those edges move, so its depth changes by that edge's shift.", "The level (+2/0) takes more than one electron at once (negative U), and there the charge +1 lies 0.47 eV higher by a hydrogen-like estimate.", "At a charge of +2, its nearest Ga (at first 2.29 Å away) moves about 0.65 Å outwards, its nearest Ag (at first 2.56 Å away) moves about 0.6 Å outwards, and its 2 nearest Hg (at first 2.56 Å away) move about 0.65 Å outwards. At a charge of 0, its nearest Ga (at first 2.29 Å away) moves about 0.6 Å outwards, its nearest Ag (at first 2.56 Å away) moves about 0.3 Å inwards, and its 2 nearest Hg (at first 2.56 Å away) move about 0.8 Å inwards.", "These energies put the crystal 18 meV per atom above its competing phases of other formulas, which is within the functional's error, so it is taken as level with them, which narrows the chemical potentials' range or fixes them.", "No run was made at a negative charge, since the search stops where PBEsol shows no level of the defect's own for more electrons, so such a state isn't ruled out.", "With the Fermi level less than 0.12 eV above the valence-band top its energy is below zero, so it would form until it had pushed the Fermi level back."]}, "run_times": {"this_property": ["Our DFT code, HSE06 single point with band energies (8 atoms, 75 k-points, bands at 1 k-point): 32 s on 16 vCPUs (AMD EPYC).", "Our DFT code, r²SCAN single point with band energies (8 atoms, 5×5×5 k-mesh, bands at 4 k-points): 8 s on 4 vCPUs (AMD EPYC).", "Our DFT code, r²SCAN DFPT permittivity and Born charges with their ground state (8 atoms, 75 k-points): 8.0 min on 4 vCPUs (AMD EPYC).", "Our DFT code, r²SCAN DFPT Γ-point phonons with their ground state (8 atoms, 75 k-points): 7.8 min on 16 vCPUs (AMD EPYC).", "pydefect, finite-size charge corrections, 5 runs: 2 to 4 s each on 4 vCPUs (AMD EPYC), summing to 14 s.", "Its runs, timed or not, include those on the perfect crystal, and any on an element, but not those behind its hull of competing phases."]}}